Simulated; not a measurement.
{"formula": "RhSb3", "space_group": "Im-3", "property": "optical response and colour of a metal", "method": {"name": "r²SCAN", "program": "dft", "known_error": "In our tests on 21 metals, its reflectance near 633 nm missed the measured one by 4 percentage points in the median, but by 19 to 28 in copper, TiN and AuAl₂, and in an earlier test by 38 in VN."}, "notes": ["The spectrum is that of independent particles, without local fields or spin–orbit coupling. The free electrons' damping isn't calculated, but taken as 0.1 eV. The transitions between bands are smeared by 0.1 eV, and their lifetimes, which would smooth peaks and dips, are left out.", "A reflectance is a flat surface's at normal incidence, and the colour is that of its mirror reflection in daylight. They and ε are means over polarisations. The film is free-standing and has that mean ε, and the sunlight is AM1.5G. The sphere is far smaller than the wavelength, and a value for a range is a mean over photon energy."], "caution": "Some of these results are doubtful; see the notes after them.", "values": {"unscreened_plasma_energy_of_free_electrons_eV": null, "lowest_plasmon_eV": null, "interband_onset_eV": null, "reflectance_percent": {"450 nm": 57, "550 nm": 56, "633 nm": 56, "650 nm": 55}, "permittivity_at_633_nm": {"ε1": 26, "ε2": 29}, "interband_ε2": {"0.5 eV": 3.2, "0.75 eV": 2.7, "1 eV": 2.9, "1.25 eV": 5.0, "1.5 eV": 10, "2 eV": 30, "3 eV": 25, "5 eV": 8.3}, "colour_CIELAB": {"L*": 80, "a*": 0, "b*": 0, "C*": 0}, "sunlight_absorbed_by_an_opaque_piece_percent": 48, "daylight_through_a_10_nm_film_percent": 13, "absorption_of_a_small_sphere_in_water_um2_per_um3": {"400 to 700 nm": 7.4, "700 to 1350 nm": 0.91}, "mean_interband_ε2_from_800_to_2500_nm": 4.5}, "structure": {"cell": {"a": 9.311}, "sites": [["Rh", "8c", 0.25, 0.25, 0.25], ["Sb", "24g", 0, 0.1543, 0.3397]], "relaxed_in": "r²SCAN", "starting_structure": "a measured one from the Crystallography Open Database"}, "ground_state": {"method": "r²SCAN", "program": "dft", "energy_above_hull_meV_per_atom": 0, "magnetic_order": "none"}, "notes_on_the_results": {"notes": ["In this method it is a semimetal, whose few free carriers depend on how the Fermi level is smeared. Their plasma energy comes out about 0.2 eV, which is too rough to count as a value, and the plasmon gets none either.", "Up to 8 eV, the mean ε₂ of the transitions between bands has a local peak of 32 at 2.2 eV. It is already over 1 at 0.3 eV, the lowest energy that is looked at, so no onset is given.", "The absorption of a small sphere of it in water has no strong, clear peak between 0.5 and 5 eV, but rises to 59 μm² per μm³ by 5 eV. The sphere's plasmon needs ε₁ near −3.5 and a small ε₂.", "The remaining notes are on the crystal's structure and ground state.", "The ground state's bands, in r²SCAN, touch or overlap only slightly, and that functional can close a real gap."]}, "run_times": {"this_property": ["r²SCAN single point with independent-particle optics (16 atoms, 6×6×6 k-mesh, 132 empty bands): 47 min on 4 vCPUs (AMD EPYC)."]}}